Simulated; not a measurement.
{"formula": "Ba3Zr2S7", "space_group": "P4_2/mnm", "property": "Bader charges", "method": {"name": "r²SCAN+rVV10, with Bader's analysis of the density", "program": "our DFT code", "known_error": "In our tests on over 100 crystals, our DFT code's and VASP's mean charges of an element differed by 0.01 e in the median, and by about 0.3 e at most, in perchlorates, where our DFT code's match a calculation with all the electrons."}, "notes": ["Sites are numbered by element in the order of the structure's list, and are given only where an element's atoms differ by 0.05 e or more.", "A Bader charge is not an oxidation state: in a salt it's usually smaller, and in an alloy it also counts how the atoms share the space.", "Our own script averages the atoms' charges, and gives any maximum of the density on a bond between two like atoms of a non-metal or metalloid to those atoms."], "caution": "The crystal's structure or ground state is in some doubt; see the notes after the results.", "structure": {"cell": {"a": 7.094, "c": 25.373}, "sites": [["Ba", "4f", 0.2455, 0.2455, 0], ["Ba", "8j", 0.2624, 0.2624, 0.1813], ["Zr", "8j", 0.2506, 0.2506, 0.4002], ["S", "4e", 0, 0, 0.1111], ["S", "4e", 0, 0, 0.4176], ["S", "4g", 0.2087, 0.7913, 0], ["S", "8h", 0, 0.5, 0.0956], ["S", "8j", 0.2174, 0.2174, 0.3019]], "relaxed_in": "r²SCAN+rVV10", "starting_structure": "a measured one from the Crystallography Open Database"}, "values": {"mean_charges_e": {"Ba": 1.53, "Zr": 2.2, "S": -1.28}, "charges_of_unlike_sites_e": {"S1": -1.26, "S2": -1.28, "S3": -1.26, "S4": -1.27, "S5": -1.32}, "mean_basin_volumes_Å3": {"Ba": 27.4, "Zr": 12.1, "S": 30.4}}, "ground_state": {"method": "r²SCAN+rVV10", "program": "our DFT code", "energy_above_hull_meV_per_atom": 0, "magnetic_order": "none"}, "notes_on_the_results": {"notes": ["The remaining notes are on the crystal's structure and ground state.", "At its size, the gap in r²SCAN+rVV10 is typically 20 to 40% too narrow, by our tests, and can be under half the real one."]}, "run_times": {"this_property": ["Our DFT code, r²SCAN+rVV10 single point with Bader charges (48 atoms, 32 k-points): 34 s on 16 vCPUs (AMD EPYC)."]}}